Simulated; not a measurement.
{"formula": "Ga3Bi2", "space_group": "R-3c", "property": "orbital make-up of the electronic states", "method": {"name": "r²SCAN+rVV10, with Löwdin's projections of the states", "program": "our DFT code", "known_error": "In our tests on 61 crystals, our DFT code and VASP agreed within 0.05 eV on a centre and 1 point on a share nine times in ten, but another choice of orbitals often changes a share by 10 to 60% of itself, and typically moves a centre by 0.1 eV, or by 0.3 for an early metal's d and 0.7 for a metal's p."}, "notes": ["Our DFT code projects the states on free atoms' orbitals, made orthogonal by Löwdin's method, and our own script averages over energy, so counts and shares are approximate.", "A shell's centre is the mean energy of the middle 80% of its filled states, over all its element's atoms, and its marks are the means around their 10% and 90% points. Its count includes its share of the bonds, so a formally empty shell has one too.", "Energies are from the Fermi level, and states are counted down to −17 eV. A shell may have gaps between its marks, so its centre is a mean and needn't be a level. Weight in a distant band can pull a mark far out, and the centre too.", "Densities of states are of both spins, and are converged to about 5%, except beside narrow peaks and in dips. Those at the Fermi level are averaged over about 0.1 eV, so beside a steep edge they take in its tail.", "The rest of the states lies in shells that aren't named, such as most elements' outer s, or in no orbital, as between the atoms.", "These states are calculated without spin–orbit coupling, which would split Bi 6p."], "values": {"filled_shells": {"Ga 4s": {"electrons_per_atom": 1.4, "centre_eV": -5.43, "lower_mark_eV": -9.2, "upper_mark_eV": -1.2}, "Ga 4p": {"electrons_per_atom": 1.7, "centre_eV": null, "lower_mark_eV": null, "upper_mark_eV": -0.9}, "Bi 6s": {"electrons_per_atom": 1.7, "centre_eV": -10.94, "lower_mark_eV": -12.4, "upper_mark_eV": -4.9}, "Bi 6p": {"electrons_per_atom": 3.0, "centre_eV": -3.19, "lower_mark_eV": -7.0, "upper_mark_eV": -0.9}}, "states_at_the_fermi_level_per_eV_per_atom": 0.34, "mean_states_per_eV_per_atom_in_ranges_from_the_fermi_level": {"−1.5 to 0 eV": 0.38, "−0.3 to 0 eV": 0.31, "0 to 0.3 eV": 0.44, "0 to 1.5 eV": 0.45}, "shares_at_the_fermi_level_percent": {"Ga 4p": 40, "Bi 6p": 31, "Ga 4s": 19, "Bi 6s": 6, "the rest": 3}, "states_at_the_fermi_level_per_eV_per_atom_of_its_element": {"Ga 4s": 0.11, "Ga 4p": 0.23, "Bi 6s": 0.054, "Bi 6p": 0.27}}, "structure": {"cell": {"a": 7.306, "c": 17.172}, "sites": [["Ga", "18e", 0.2252, 0, 0.25], ["Bi", "12c", 0, 0, 0.1006]], "relaxed_in": "r²SCAN+rVV10", "starting_structure": "a calculated one from the Alexandria database"}, "ground_state": {"method": "r²SCAN+rVV10", "program": "our DFT code", "energy_above_hull_meV_per_atom": 178, "magnetic_order": "none"}, "notes_on_the_results": {"notes": ["Part of Ga 4p lies far down, among the s bands, which pull its lower mark down to −11.6 eV, and can pull its centre too, which comes out at −4.19 eV, so neither is given as a value.", "Within 1.5 eV of the Fermi level the density of states, per eV and atom and averaged over about 0.1 eV, is highest (0.58) at +0.70 eV. Within 1.5 eV of the Fermi level it is lowest (0.27) at −0.65 eV."]}, "run_times": {"this_property": ["Our DFT code, r²SCAN+rVV10 single point with density of states (10 atoms, 6×6×6 k-mesh, 11×11×11 k-mesh for the density of states): 37 s on 16 vCPUs (Intel Xeon)."]}}